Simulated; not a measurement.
{"formula": "Na2MnGe2Se6", "space_group": "I4/mcm", "property": "the gap in a hybrid made for molecules, with unscreened exchange at long range", "method": {"name": "a long-range corrected hybrid, starting from the crystal as relaxed in r²SCAN+rVV10", "program": "dft", "settings": {"hybrid": "LC-wPBE"}, "run_in": "LC-ωPBE", "as_run": ["The DFT code calculated the crystal as relaxed in r²SCAN+rVV10, with no atom moved and in its magnetic order, in LC-ωPBE, which has no exact exchange at short range and 100% at long range, on PBE."], "in_general": "CAM-B3LYP (Yanai et al., 2004) and LC-ωPBE (Vydrov and Scuseria, 2006) lack a crystal's screening. Spin–orbit coupling and zero-point motion are left out. Allowing for those, in our tests CAM-B3LYP's gaps were 1 to 3 eV too wide in semiconductors and main-group oxides, and LC-ωPBE's 4 to 5, reaching 5 and 7 with partly filled d shells. CAM-B3LYP was within about 1 eV in alkali halides and alkaline-earth fluorides. The DFT code gives the levels and the moments. Our own scripts find the band edges, taking levels between the k-mesh's points from a like hybrid of shorter range."}, "notes": ["The DFT code calculated the crystal as relaxed in r²SCAN+rVV10, with no atom moved and in its magnetic order, in LC-ωPBE, which has no exact exchange at short range and 100% at long range, on PBE."], "structure": {"cell": {"a": 7.745, "c": 18.98}, "sites": [["Na", "8f", 0, 0, 0.1116], ["Mn", "4b", 0, 0.5, 0.25], ["Ge", "8g", 0, 0.5, 0.0848], ["Se", "8h", 0.1639, 0.6639, 0], ["Se", "16l", 0.1712, 0.6712, 0.3411]], "relaxed_in": "r²SCAN+rVV10", "starting_structure": "a measured one from the Crystallography Open Database"}, "values": {"band_gap_by_LC-ωPBE_in_eV": 7.09}, "notes_on_the_results": {"notes": ["Band gap (LC-ωPBE): 7.09 eV, indirect. The least direct gap is 7.15 eV. That is in the zone of the magnetic cell, which is twice as large as the crystal's primitive cell and folds its bands. r²SCAN+rVV10's own gap is 1.57 eV, and its least direct gap is 1.60 eV.", "Moments in LC-ωPBE: Mn 4.40 (4.29 before) μB, with a net moment of 0.00 μB per formula unit."]}, "run_times": {"this_calculation": ["LC-ωPBE single point (44 atoms, 9 k-points, spin-polarised): 10 min on 32 vCPUs (Intel Xeon).", "The DFT code, double-range-separated hybrid single point with band energies (44 atoms, 9 k-points, bands at 2 k-points, spin-polarised): 12 min on 32 vCPUs (AMD EPYC).", "Together these used 12 vCPU-hours."]}}